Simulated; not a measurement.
{"material": "CoAl(110) on NbB(010) (CrB structure)", "family": "metal films on borides", "design": {"metal": "CoAl(110)", "substrate": "NbB(010)"}, "interface": "CoAl(110) on NbB(010) (CrB structure)", "metal_structure": "caesium chloride", "model": "A clean film on a clean face, at 0 K. It is strained to a common cell with at least six of its atoms to a layer, and never to a smaller one or a multiple of that, even where the two lattices match, so it usually meets the face at many different sites. The work of adhesion is the work to part them, or twice the metal's surface energy if that is less. The contact angle follows from it by the Young–Dupré equation.", "method": "r²SCAN+rVV10 with PAW at 450 eV, in the DFT code. The learned potential PET-MAD searched for the face's reconstruction and the film's placing, and DFT relaxed the lowest that it found, with the ceramic's lower half held and the film's outer layers rigid. There is no dipole correction. Each material's crystal and surface energy, and an insulator's band edges, were calculated once beforehand, and aren't among this design's timed runs.", "check_against_measurements": {"summary": "The work of adhesion was compared with published wetting, mostly read at second hand (Samsonov 1973, Passerone 2006 and 2007, and others). Nearly all is of liquid drops, whose works were divided by 0.78, the median ratio of the liquids' measured tensions to the calculated surface energies. On 18 pairs, changes were 1.21 J/m² off, against 1.36 for predicting none. All 18 were calculated to wet fully, though 13 were measured at over 90°, perhaps on oxidised faces. Each value is then twice the metal's surface energy, whatever the substrate. With one disputed pair, Cu on TiB₂, the method is no better than predicting no change. The height is unchecked. Those pairs are all on TiB₂, ZrB₂ and HfB₂, so the other borides are unchecked, as are films of Sb, Bi and compounds.", "properties": {"work of adhesion": {"bar": "missed, with an error in a change of 1.21 J/m² where at most 0.45 was allowed, and 55% of signs right where 80% were needed", "least_change_taken_as_resolved": "1.3 J/m²"}}}, "warnings": ["The film is perfectly ordered, and none of its elements is let gather at a face. Its contact angle is only formal."], "work_of_adhesion_J_per_m2": 4.25, "work_to_part_J_per_m2": 4.25, "work_to_part_before_sides_relax_J_per_m2": 4.68, "work_to_part_by_PET_MAD_J_per_m2": 3.69, "given_back_as_sides_relax_J_per_m2": {"film": 0.3, "ceramic": 0.12}, "contact_angle_degrees": 54, "metal_surface_energy_J_per_m2": 2.67, "ceramic_surface_energy_mean_of_both_faces_J_per_m2": 3.72, "first_layer_above_highest_ceramic_atom_angstrom": 2.22, "first_layer_to_nearest_ceramic_atom": {"Al–Nb": {"least_angstrom": 2.56, "mean_angstrom": 2.79, "film_atoms": 8, "film_atoms_near_the_least": 7, "near_means_within_angstrom": 0.35}, "Al–B": {"least_angstrom": 2.92, "mean_angstrom": 3.49, "film_atoms": 8, "film_atoms_near_the_least": 3, "near_means_within_angstrom": 0.35}, "Co–Nb": {"least_angstrom": 2.46, "mean_angstrom": 2.57, "film_atoms": 8, "film_atoms_near_the_least": 8, "near_means_within_angstrom": 0.35}, "Co–B": {"least_angstrom": 3.13, "mean_angstrom": 3.35, "film_atoms": 8, "film_atoms_near_the_least": 6, "near_means_within_angstrom": 0.35}}, "in_the_top_angstrom_of_a_cell_of_the_bare_face": "1 Nb and 1 B", "area_angstrom2": 93.7, "film_principal_strains": [0.0311, 0.0121], "angle_as_laid_between_film_shortest_in_plane_bond_and_face_shortest_repeat_degrees": 19.1, "k_mesh": [3, 3, 1], "crystals": ["NbB is indexed in Cmcm, with a = 3.293 Å, b = 8.729 Å, c = 3.163 Å, as DFT relaxed it. It started from the Crystallography Open Database's entry 1511254, which PET-MAD relaxed first.", "CoAl is indexed in Pm-3m, with a = 2.818 Å, as DFT relaxed it. It started from the Materials Project's entry mp-284, which PET-MAD relaxed first."], "structure_relaxed_by_PET_MAD": {"cell_angstrom": [[-9.879, 0.0, 0.0], [3.293, -9.489, 0.0], [0.0, 0.0, 26.177]], "elements": ["Nb", "Nb", "Nb", "Nb", "Nb", "Nb", "Nb", "Nb", "Nb", "B", "B", "B", "B", "B", "B", "B", "B", "B", "B", "B", "B", "B", "B", "B", "B", "B", "B", "Nb", "Nb", "Nb", "Nb", "Nb", "Nb", "Nb", "Nb", "Nb", "Nb", "Nb", "Nb", "Nb", "Nb", "Nb", "Nb", "Nb", "Nb", "B", "B", "B", "B", "B", "B", "B", "B", "B", "B", "B", "B", "B", "B", "B", "B", "B", "B", "Nb", "Nb", "Nb", "Nb", "Nb", "Nb", "Nb", "Nb", "Nb", "Al", "Al", "Al", "Al", "Al", "Al", "Al", "Al", "Co", "Co", "Co", "Co", "Co", "Co", "Co", "Co", "Al", "Al", "Al", "Al", "Al", "Al", "Al", "Al", "Co", "Co", "Co", "Co", "Co", "Co", "Co", "Co", "Al", "Al", "Al", "Al", "Al", "Al", "Al", "Al", "Co", "Co", "Co", "Co", "Co", "Co", "Co", "Co", "Al", "Al", "Al", "Al", "Al", "Al", "Al", "Al", "Co", "Co", "Co", "Co", "Co", "Co", "Co", "Co"], "positions_angstrom": [[0.0, -3.955, 5.5], [-3.293, -3.955, 5.5], [-6.586, -3.955, 5.5], [0.0, -0.792, 5.5], [-3.293, -0.792, 5.5], [-6.586, -0.792, 5.5], [-6.586, -7.118, 5.5], [0.0, -7.118, 5.5], [-3.293, -7.118, 5.5], [-1.647, -5.536, 6.255], [-4.94, -5.536, 6.255], [1.646, -5.536, 6.255], [-1.647, -2.373, 6.255], [-4.94, -2.373, 6.255], [-8.233, -2.373, 6.255], [1.646, -8.698, 6.255], [-1.647, -8.698, 6.255], [-4.94, -8.698, 6.255], [-1.646, -3.954, 7.205], [-4.939, -3.954, 7.205], [-8.232, -3.954, 7.205], [-1.646, -0.791, 7.205], [-4.939, -0.791, 7.205], [-8.232, -0.791, 7.205], [1.647, -7.117, 7.205], [-1.646, -7.117, 7.205], [-4.939, -7.117, 7.205], [-0.0, -5.535, 7.985], [-3.293, -5.535, 7.985], [-6.586, -5.535, 7.985], [-0.0, -2.372, 7.985], [-3.293, -2.372, 7.985], [-6.586, -2.372, 7.985], [-6.586, -8.698, 7.985], [0.0, -8.698, 7.985], [-3.293, -8.698, 7.985], [-1.645, -3.952, 9.839], [-4.936, -3.944, 9.827], [-8.234, -3.946, 9.836], [-1.648, -0.797, 9.828], [-4.938, -0.788, 9.839], [-8.228, -0.795, 9.835], [1.649, -7.123, 9.829], [-1.646, -7.115, 9.81], [-4.939, -7.107, 9.829], [0.004, -5.539, 10.609], [-3.283, -5.527, 10.612], [-6.594, -5.528, 10.597], [-0.014, -2.376, 10.636], [-3.291, -2.371, 10.647], [-6.569, -2.366, 10.637], [-6.574, -8.703, 10.597], [-0.008, -8.704, 10.613], [-3.293, -8.692, 10.608], [0.006, -3.969, 11.568], [-3.298, -3.957, 11.544], [-6.582, -3.947, 11.529], [-0.0, -0.798, 11.53], [-3.285, -0.786, 11.543], [-6.586, -0.776, 11.568], [-6.584, -7.117, 11.558], [-0.0, -7.128, 11.521], [-3.29, -7.105, 11.522], [-1.647, -5.577, 12.419], [-4.95, -5.567, 12.371], [1.67, -5.562, 12.41], [-1.622, -2.382, 12.481], [-4.956, -2.362, 12.481], [-8.228, -2.373, 12.432], [1.664, -8.666, 12.371], [-1.642, -8.654, 12.42], [-4.954, -8.671, 12.409], [-8.224, -2.37, 14.985], [-3.285, -2.369, 14.802], [0.024, -4.642, 14.604], [-6.577, -7.116, 14.44], [-4.907, -4.665, 14.844], [-1.634, -7.113, 14.775], [1.632, -9.563, 14.845], [-3.3, -9.59, 14.606], [-0.787, -2.354, 14.805], [-5.783, -2.39, 14.806], [-2.449, -4.713, 14.654], [0.816, -7.084, 14.555], [-7.369, -4.706, 14.66], [-4.085, -7.15, 14.541], [-0.826, -9.515, 14.654], [-5.787, -9.526, 14.662], [0.009, -1.162, 16.756], [-4.93, -1.165, 16.705], [-1.641, -3.574, 16.706], [1.652, -5.941, 16.627], [-6.581, -3.579, 16.757], [-3.287, -5.94, 16.669], [0.009, -8.29, 16.67], [-4.93, -8.287, 16.624], [0.82, -3.598, 16.768], [-4.109, -3.546, 16.769], [-0.809, -5.916, 16.702], [2.491, -8.273, 16.689], [-5.767, -5.957, 16.688], [-2.468, -8.314, 16.7], [-2.463, -1.195, 16.768], [-7.392, -1.142, 16.769], [-8.224, -2.372, 18.684], [-3.284, -2.372, 18.684], [0.009, -4.744, 18.684], [-6.578, -7.116, 18.684], [-4.931, -4.744, 18.684], [-1.638, -7.116, 18.684], [1.655, -9.488, 18.684], [-3.284, -9.488, 18.684], [-0.815, -2.372, 18.684], [-5.754, -2.372, 18.684], [-2.461, -4.744, 18.684], [0.832, -7.116, 18.684], [-7.401, -4.744, 18.684], [-4.108, -7.116, 18.684], [-0.815, -9.488, 18.684], [-5.754, -9.488, 18.684], [0.009, -1.185, 20.677], [-4.931, -1.185, 20.677], [-1.638, -3.558, 20.677], [1.655, -5.93, 20.677], [-6.578, -3.558, 20.677], [-3.284, -5.93, 20.677], [0.009, -8.302, 20.677], [-4.931, -8.302, 20.677], [0.832, -3.558, 20.677], [-4.108, -3.558, 20.677], [-0.815, -5.93, 20.677], [2.478, -8.302, 20.677], [-5.754, -5.93, 20.677], [-2.461, -8.302, 20.677], [-2.461, -1.185, 20.677], [-7.401, -1.185, 20.677]]}, "structure_relaxed_by_DFT": {"cell_angstrom": [[-9.879, 0.0, 0.0], [3.293, -9.489, 0.0], [0.0, 0.0, 26.177]], "elements": ["Nb", "Nb", "Nb", "Nb", "Nb", "Nb", "Nb", "Nb", "Nb", "B", "B", "B", "B", "B", "B", "B", "B", "B", "B", "B", "B", "B", "B", "B", "B", "B", "B", "Nb", "Nb", "Nb", "Nb", "Nb", "Nb", "Nb", "Nb", "Nb", "Nb", "Nb", "Nb", "Nb", "Nb", "Nb", "Nb", "Nb", "Nb", "B", "B", "B", "B", "B", "B", "B", "B", "B", "B", "B", "B", "B", "B", "B", "B", "B", "B", "Nb", "Nb", "Nb", "Nb", "Nb", "Nb", "Nb", "Nb", "Nb", "Al", "Al", "Al", "Al", "Al", "Al", "Al", "Al", "Co", "Co", "Co", "Co", "Co", "Co", "Co", "Co", "Al", "Al", "Al", "Al", "Al", "Al", "Al", "Al", "Co", "Co", "Co", "Co", "Co", "Co", "Co", "Co", "Al", "Al", "Al", "Al", "Al", "Al", "Al", "Al", "Co", "Co", "Co", "Co", "Co", "Co", "Co", "Co", "Al", "Al", "Al", "Al", "Al", "Al", "Al", "Al", "Co", "Co", "Co", "Co", "Co", "Co", "Co", "Co"], "positions_angstrom": [[0.0, -3.955, 5.5], [-3.293, -3.955, 5.5], [-6.586, -3.955, 5.5], [0.0, -0.792, 5.5], [-3.293, -0.792, 5.5], [-6.586, -0.792, 5.5], [-6.586, -7.118, 5.5], [0.0, -7.118, 5.5], [-3.293, -7.118, 5.5], [-1.647, -5.536, 6.255], [-4.94, -5.536, 6.255], [1.646, -5.536, 6.255], [-1.647, -2.373, 6.255], [-4.94, -2.373, 6.255], [-8.233, -2.373, 6.255], [1.646, -8.698, 6.255], [-1.647, -8.698, 6.255], [-4.94, -8.698, 6.255], [-1.646, -3.954, 7.205], [-4.939, -3.954, 7.205], [-8.232, -3.954, 7.205], [-1.646, -0.791, 7.205], [-4.939, -0.791, 7.205], [-8.232, -0.791, 7.205], [1.647, -7.117, 7.205], [-1.646, -7.117, 7.205], [-4.939, -7.117, 7.205], [0.0, -5.535, 7.985], [-3.293, -5.535, 7.985], [-6.586, -5.535, 7.985], [0.0, -2.372, 7.985], [-3.293, -2.372, 7.985], [-6.586, -2.372, 7.985], [-6.586, -8.698, 7.985], [0.0, -8.698, 7.985], [-3.293, -8.698, 7.985], [-1.648, -3.96, 9.884], [-4.933, -3.943, 9.86], [-8.236, -3.954, 9.87], [-1.652, -0.802, 9.86], [-4.937, -0.786, 9.884], [-8.228, -0.792, 9.87], [1.644, -7.129, 9.855], [-1.646, -7.117, 9.839], [-4.936, -7.105, 9.855], [0.003, -5.544, 10.624], [-3.284, -5.527, 10.634], [-6.598, -5.527, 10.606], [-0.017, -2.379, 10.65], [-3.292, -2.373, 10.664], [-6.569, -2.366, 10.651], [-6.573, -8.708, 10.606], [-0.008, -8.707, 10.634], [-3.294, -8.69, 10.624], [0.007, -3.97, 11.577], [-3.303, -3.952, 11.571], [-6.58, -3.947, 11.547], [-0.006, -0.797, 11.546], [-3.283, -0.793, 11.571], [-6.592, -0.775, 11.577], [-6.586, -7.117, 11.536], [-0.002, -7.126, 11.526], [-3.29, -7.108, 11.525], [-1.633, -5.597, 12.441], [-4.967, -5.567, 12.373], [1.663, -5.572, 12.413], [-1.633, -2.368, 12.489], [-4.95, -2.378, 12.489], [-8.233, -2.372, 12.428], [1.674, -8.667, 12.373], [-1.657, -8.637, 12.44], [-4.954, -8.663, 12.413], [-8.227, -2.371, 14.988], [-3.289, -2.371, 14.809], [0.019, -4.614, 14.599], [-6.583, -7.116, 14.459], [-4.91, -4.679, 14.851], [-1.644, -7.116, 14.782], [1.626, -9.552, 14.852], [-3.303, -9.616, 14.6], [-0.801, -2.33, 14.806], [-5.776, -2.412, 14.808], [-2.456, -4.71, 14.66], [0.807, -7.057, 14.544], [-7.368, -4.705, 14.659], [-4.096, -7.174, 14.548], [-0.827, -9.521, 14.658], [-5.795, -9.526, 14.66], [0.01, -1.16, 16.754], [-4.933, -1.165, 16.7], [-1.642, -3.577, 16.7], [1.65, -5.941, 16.62], [-6.586, -3.584, 16.754], [-3.288, -5.942, 16.668], [0.006, -8.289, 16.668], [-4.932, -8.291, 16.622], [0.821, -3.6, 16.758], [-4.112, -3.548, 16.756], [-0.805, -5.917, 16.687], [2.489, -8.272, 16.682], [-5.772, -5.96, 16.681], [-2.478, -8.314, 16.687], [-2.463, -1.195, 16.756], [-7.396, -1.143, 16.758], [-8.226, -2.372, 18.674], [-3.287, -2.372, 18.674], [0.006, -4.744, 18.674], [-6.58, -7.116, 18.674], [-4.934, -4.744, 18.674], [-1.64, -7.116, 18.674], [1.653, -9.488, 18.674], [-3.287, -9.488, 18.674], [-0.817, -2.372, 18.674], [-5.757, -2.372, 18.674], [-2.464, -4.744, 18.674], [0.829, -7.116, 18.674], [-7.403, -4.744, 18.674], [-4.11, -7.116, 18.674], [-0.817, -9.488, 18.674], [-5.757, -9.488, 18.674], [0.006, -1.185, 20.667], [-4.934, -1.185, 20.667], [-1.64, -3.558, 20.667], [1.653, -5.93, 20.667], [-6.58, -3.558, 20.667], [-3.287, -5.93, 20.667], [0.006, -8.302, 20.667], [-4.934, -8.302, 20.667], [0.829, -3.558, 20.667], [-4.11, -3.558, 20.667], [-0.817, -5.93, 20.667], [2.476, -8.302, 20.667], [-5.757, -5.93, 20.667], [-2.464, -8.302, 20.667], [-2.464, -1.185, 20.667], [-7.403, -1.185, 20.667]]}, "run_times": ["search of a film's placings with PET-MAD (136 atoms): 79 s on 16 vCPUs (AMD EPYC).", "r²SCAN+rVV10 relaxation of a slab, 5 runs (64 to 136 atoms): 32 to 214 s each on 16 vCPUs (AMD EPYC)."]}